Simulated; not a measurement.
{"formula": "Na3Ba2YbBiSb2", "space_group": "Amm2", "property": "refractive index and optical absorption", "method": {"name": "r²SCAN+rVV10 by independent particles, moved to HSE06's gap, without excitons, local fields, phonons or spin–orbit coupling", "program": "dft"}, "notes": ["The remaining notes are on the crystal's structure and ground state.", "r²SCAN binds trivalent Yb too weakly, by about 0.6 eV for each Yb atom beyond its usual error, and divalent YbCl₂ by 0.4, in our tests against measurement.", "r²SCAN puts ytterbium's filled 4f states too high, so the real gap may be much wider than r²SCAN's."], "caution": "Some of these results are doubtful; see the notes after them.", "values": {"refractive_index_at_589_nm": null, "onset_of_direct_absorption_at_1_per_μm_eV": null}, "structure": {"cell": {"a": 4.939, "b": 14.088, "c": 8.467}, "sites": [["Na", "2a", 0, 0, 0], ["Na", "4d", 0, 0.1214, 0.3647], ["Ba", "4e", 0.5, 0.2125, 0.0228], ["Yb", "2b", 0.5, 0, 0.6516], ["Bi", "2b", 0.5, 0, 0.2589], ["Sb", "4d", 0, 0.1551, 0.7338]], "relaxed_in": "r²SCAN+rVV10", "starting_structure": "a calculated one from the Open Quantum Materials Database"}, "ground_state": {"method": "r²SCAN+rVV10", "program": "dft", "energy_above_hull_meV_per_atom": 29, "magnetic_order": "none"}, "notes_on_the_results": {"notes": ["The unshifted direct gap is under 0.15 eV. The dipoles grow as one over that gap, and a shift doesn't shrink them, so the absorption near the edge can be far too high. So none of the figures in these notes is given as a value.", "Optical spectrum by independent particles, in the DFT code with r²SCAN+rVV10, without excitons, local fields, phonons or spin–orbit coupling. Every transition is moved up by 1.15 eV, which makes the least direct gap 1.24 eV, as in HSE06. That is also its band gap.", "The transition across r²SCAN+rVV10's least direct gap, at Γ, is weak: its Kane energy 2|p|²/m is 0.12 eV, as a mean over polarisations (0.33 along a, 0.04 along b and 0.00 along c). That is summed over the 2 transitions within about 0.03 eV of the lowest. The first one at that point whose mean Kane energy is 1 eV or more lies 1.42 eV higher. But absorption is strong just above that gap, from transitions at other k-points, so this one doesn't describe the edge, which is given no Kane energy.", "Averaged over polarisations, absorption reaches 1 per μm (10⁴ cm⁻¹) at 1.24 eV, which is at the band gap of 1.24 eV, and 10 per μm at 1.24 eV. At 589 nm (2.10 eV) it is 5.6 per μm.", "The polarisations' onsets lie close together: their spread, from where one reaches 1 per μm to where all do, is 0.03 eV.", "Up to 8 eV, the mean ε₂, smoothed by 0.1 eV, has a peak of 16 at 4.1 eV.", "With the ions held, the mean permittivity is 8.88 in the static limit, for a long-wave index of 2.98 and a birefringence of 0.328. At 589 nm the mean refractive index is 2.91 (2.81 along a, 2.95 along b and 2.95 along c), with a birefringence of 0.147. That photon's energy lies above the direct gap, so the index there is the real part of a complex one, and can change fast with the wavelength. The mean index rises by 0.2549 from 656 to 486 nm, for an Abbe number of 7.5, which doesn't count, since the crystal absorbs at or near those wavelengths.", "Sunlight (AM1.5G) offers 38.3 mA/cm² above the band gap of 1.24 eV, of which a film 500 nm thick on a mirror, with no reflection at its front, absorbs 38.2. With only the radiative loss of a perfect absorber with that gap, the film's efficiency would be 33.1%.", "The shift exceeds the gap that it corrects, so the strength of the absorption near the edge is uncertain. With Bi, spin–orbit coupling could lower the edge by anything from almost nothing to about 1.2 eV, and no value from this spectrum is corrected for that. If p, d or f levels of Bi and Sb form a band edge, spin–orbit coupling mixes them, which can brighten a weak or forbidden transition, though not one that parity forbids. r²SCAN+rVV10 misplaces the f levels of Yb, so the transitions from or to them are unreliable.", "The remaining notes are on the crystal's structure and ground state.", "Spin–orbit coupling takes the ground state's density of states at the Fermi level from 0.00 to 0.38 per eV per atom."], "on_the_method": {"known_error": "Our tests don't cover a spectrum that fails its checks."}}, "run_times": {"this_property": ["HSE06 single point with band energies (9 atoms, 60 k-points, bands at 7 k-points): 2.6 min on 16 vCPUs (AMD EPYC).", "r²SCAN+rVV10 single point with independent-particle optics (9 atoms, 180 k-points, 90-point k-mesh for the optics, 125 bands, k·p interpolation between the k-points): 3.1 min on 4 vCPUs (Intel Xeon).", "r²SCAN+rVV10 single point with independent-particle optics (9 atoms, 180 k-points, 1 k-point for the optics, 28 empty bands): 3.0 min on 4 vCPUs (Intel Xeon).", "Together these used 66 vCPU-minutes."]}}